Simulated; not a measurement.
{"formula": "La2Rh2CuGe3", "space_group": "Amm2", "property": "relaxed structure and formation energy", "method": {"name": "r²SCAN", "program": "dft", "known_error": "On alloys and other crystals with few anions or none in our tests, it missed measured formation enthalpies by 0.05 eV per atom and volumes by 1.5% on average. Its competing phases and elements may have used one too. Put on one zero, their energies agreed within 0.13 meV per atom in nine of ten, but about one magnetic run in fifty ended in another state."}, "notes": ["A learned potential took the relaxation's first steps, and DFT finished it. No distortion of lower symmetry was looked for, except any that an order of spins or orbitals brings, so the crystal may be unstable against one.", "The hull is built from a list of measured and predicted phases of these elements, in the same method. Most of those were relaxed by a learned potential and then loosely by DFT, which in a few left the potential's cell as it was.", "In our tests the cohesive energies of 22 transition metals missed by 0.4 eV per atom on average, and a compound carries its elements' errors in proportion.", "The states at the Fermi level are averaged over about 0.1 eV.", "A label such as La1 counts that element's sites, in the structure's order.", "The formation energy is relative to double hcp La, fcc Rh, fcc Cu and diamond Ge.", "Our list of phases has no other structure of this formula, so none was compared."], "values": {"formation_energy_eV_per_atom": -0.884, "energy_above_hull_meV_per_atom": 0, "cohesive_energy_eV_per_atom": 5.17, "band_gap_eV": 0.0, "states_at_fermi_level_per_eV_per_atom": 0.56, "unenhanced_sommerfeld_coefficient_mJ_per_K2_per_mol_of_atoms": 1.33, "density_g_per_cm3": 8.04, "volume_Å3_per_atom": 19.76, "magnetic_order": "none", "dimensions_of_bonding": 3, "is_polar": true, "nearest_neighbours_Å": {"Cu–Ge": 2.4, "Rh–Ge": 2.48, "La–Ge": 3.22}, "neighbours": {"La1": "8 Ge (4 at 3.25 and 4 at 3.26 Å), 2 Cu at 3.25 Å and 4 Rh (2 at 3.34 and 2 at 3.35 Å)", "La2": "6 Ge at 3.22 Å, 4 Cu at 3.24 Å and 4 Rh (2 at 3.30 and 2 at 3.31 Å) [1 more Ge at 3.85 Å]", "Rh1 and Rh2": "4 Ge at 2.48 to 2.50 Å, 4 Rh at 2.98 Å and 4 La at 3.30 to 3.35 Å", "Cu": "3 Ge (2 at 2.40 and 1 at 2.49 Å) and 6 La (4 at 3.24 and 2 at 3.25 Å)", "Ge1": "1 Cu at 2.49 Å, 4 Rh (2 at 2.49 and 2 at 2.50 Å) and 4 La at 3.22 Å", "Ge2": "4 Rh at 2.48 Å, 1 Ge at 2.62 Å and 4 La at 3.25 Å [1 more La at 3.85 Å]", "Ge3": "2 Cu at 2.40 Å, 1 Ge at 2.62 Å and 6 La (2 at 3.22 and 4 at 3.26 Å)"}, "lowest_mixture_of_other_formulas": [{"formula": "LaRh2Ge2", "space_group": "I4/mmm", "share_of_atoms": 0.625, "formation_energy_eV_per_atom": -0.967, "structure_is_from": "the Materials Project"}, {"formula": "LaCuGe", "space_group": "P6_3/mmc", "share_of_atoms": 0.375, "formation_energy_eV_per_atom": -0.743, "structure_is_by_analogy": true}], "energy_above_that_mixture_meV_per_atom": -1}, "structure": {"cell": {"a": 4.208, "b": 4.226, "c": 17.781}, "sites": [["La", "2a", 0, 0, 0], ["La", "2b", 0.5, 0, 0.2108], ["Rh", "2a", 0, 0, 0.3539], ["Rh", "2b", 0.5, 0, 0.8543], ["Cu", "2a", 0, 0, 0.639], ["Ge", "2a", 0, 0, 0.779], ["Ge", "2b", 0.5, 0, 0.4273], ["Ge", "2b", 0.5, 0, 0.5744]], "relaxed_in": "r²SCAN", "before_relaxation": {"source": "a calculated one, made by putting other elements into a structure from the Materials Project or the Crystallography Open Database and relaxing it with the learned potential PET-OMat", "space_group": "Amm2", "cell": {"a": 4.24, "b": 4.228, "c": 17.892}, "sites": [["La", "2a", 0, 0, 0], ["La", "2b", 0.5, 0, 0.2112], ["Rh", "2a", 0, 0, 0.3541], ["Rh", "2b", 0.5, 0, 0.8538], ["Cu", "2a", 0, 0, 0.6393], ["Ge", "2a", 0, 0, 0.7784], ["Ge", "2b", 0.5, 0, 0.4276], ["Ge", "2b", 0.5, 0, 0.5747]]}}, "notes_on_the_results": {"notes": ["Weak moments appear on a coarse mesh of k-points, but not on the finest."]}, "run_times": {"relaxation_and_ground_state": ["The learned potential PET-MAD, first guess at the structure, which DFT may not use (8 atoms): 14 s on 4 vCPUs (AMD EPYC).", "r²SCAN single point, 7 runs (8 atoms): from 15 s (196 k-points, light settings) to 53 s (240 k-points, spin-polarised, light settings) on 4 vCPUs (AMD EPYC), summing to 4.6 min.", "r²SCAN single point, 5 runs (spin-polarised): from 26 s (16 atoms, 100 k-points, light settings) to 1.8 min (16 atoms, 120 k-points, light settings) on 16 vCPUs (AMD EPYC), summing to 5.5 min.", "r²SCAN relaxation (8 atoms, 280 k-points, spin-polarised, 5 steps): 39 s on 16 vCPUs (AMD EPYC).", "r²SCAN single point with band energies (8 atoms, 270 k-points, bands at 254 k-points): 18 s on 16 vCPUs (AMD EPYC).", "Together these used 2.0 vCPU-hours."]}}